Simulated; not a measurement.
{"formula": "MgO", "space_group": "Fm-3m", "property": "the elastic constants, and the bulk, shear and Young's moduli, in a hybrid", "method": {"name": "small strains in a hybrid, starting from the crystal as relaxed in HSEsol", "program": "dft", "run_in": "HSEsol", "as_run": ["The DFT code strained the relaxed crystal in HSEsol. Its stresses are corrected for a coarse k-mesh by runs of r²SCAN."], "in_general": "The crystal is strained slightly along each independent direction, in the hybrid that relaxed it and its own magnetic order. Each cell's atoms are relaxed on a coarse k-mesh, and r²SCAN's change of stress on a fine one corrects for that, except in a magnetic or correlated insulator, or where a strain nearly closes r²SCAN's gap. The moduli are Hill's means at 0 K. The DFT code relaxes the crystal and each strained cell's atoms, and gives the stresses. Our own scripts combine them and fit the constants."}, "notes": ["The DFT code strained the relaxed crystal in HSEsol. Its stresses are corrected for a coarse k-mesh by runs of r²SCAN."], "values": {"bulk_modulus_in_GPa": 173, "shear_modulus_in_GPa": 139, "Young's_modulus_in_GPa": 329}, "structure": {"cell": {"a": 4.174}, "sites": [["Mg", "4a", 0, 0, 0], ["O", "4b", 0.5, 0.5, 0.5]], "relaxed_in": "HSEsol", "starting_structure": "a measured one from the Crystallography Open Database"}, "notes_on_the_results": {"notes": ["Elastic constants in GPa (atoms relaxed under strains of about 1%): C₁₁ = 325, C₁₂ = 97.4, C₄₄ = 158.", "A polycrystal, by Hill's mean: bulk modulus 173 GPa, shear modulus 139 GPa, Young's modulus 329 GPa, Poisson's ratio 0.18.", "Held at the hybrid's lattice and not its own, and with its atoms relaxed, r²SCAN gives a bulk modulus of 182 GPa and a shear modulus of 144 GPa."]}, "run_times": {"this_calculation": ["r²SCAN relaxation in a fixed cell for the elastic constants, 3 runs (2 atoms, 10×10×10 k-mesh, 1 step): 3 to 4 s each on 4 vCPUs (AMD EPYC), summing to 11 s.", "HSEsol relaxation in a fixed cell for the elastic constants, 2 runs (2 atoms, 6×6×6 k-mesh, 1 step): 2 to 5 s each on 16 vCPUs (AMD EPYC).", "r²SCAN single point for the elastic constants, 4 runs (2 atoms): from 1 s (6×6×6 k-mesh) to 3 s (10×10×10 k-mesh) on 4 vCPUs (AMD EPYC), summing to 7 s.", "Together these used 3.1 vCPU-minutes."]}}